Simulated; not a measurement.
{"formula": "NaLi2PS4", "space_group": "I-42m", "property": "orbital make-up of the electronic states", "method": {"name": "r²SCAN, with Löwdin's projections of the states", "program": "our DFT code", "known_error": "In our tests on 61 crystals, our DFT code and VASP agreed within 0.05 eV on a centre and 1 point on a share nine times in ten, but another choice of orbitals often changes a share by 10 to 60% of itself, and typically moves a centre by 0.1 eV, or by 0.3 for an early metal's d and 0.7 for a metal's p."}, "notes": ["Our DFT code projects the states on free atoms' orbitals, made orthogonal by Löwdin's method, and our own script averages over energy, so counts and shares are approximate.", "A shell's centre is the mean energy of the middle 80% of its filled states, over all its element's atoms, and its marks are the means around their 10% and 90% points. Its count includes its share of the bonds, so a formally empty shell has one too.", "Energies are from the valence-band top, and states are counted down to −17 eV. A shell may have gaps between its marks, so its centre is a mean and needn't be a level. Weight in a distant band can pull a mark far out, and the centre too.", "The shares of the highest filled and the lowest empty state are means over any states that are degenerate with them. Those within 0.3 eV can differ, since a flatter band nearby can outweigh that state.", "The remaining notes are on the crystal's structure and ground state.", "The gap in r²SCAN is typically 20 to 30% too narrow, by our tests."], "caution": "Some of these results are doubtful; see the notes after them.", "structure": {"cell": {"a": 6.263, "c": 8.149}, "sites": [["Na", "2a", 0, 0, 0], ["Li", "4d", 0, 0.5, 0.25], ["P", "2b", 0, 0, 0.5], ["S", "8i", 0.1914, 0.1914, 0.3584]], "relaxed_in": "r²SCAN", "starting_structure": "a calculated one, made by putting other elements into a structure from the Materials Project or the Crystallography Open Database and relaxing it with the learned potential PET-OMat"}, "values": {"filled_shells": {"P 3p": {"electrons_per_atom": 2.8, "centre_eV": null, "lower_mark_eV": null, "upper_mark_eV": -4.2}, "S 3p": {"electrons_per_atom": 4.9, "centre_eV": -1.95, "lower_mark_eV": -5.2, "upper_mark_eV": -0.4}}, "shares_within_0.3_eV_of_the_valence_band_top_percent": {"S 3p": 98, "the rest": 2}, "shares_within_0.3_eV_of_the_conduction_band_bottom_percent": {"S 3p": 51, "P 3p": 1, "the rest": 48}, "shares_of_the_highest_filled_state_percent": {"S 3p": 99, "the rest": 1}, "shares_of_the_lowest_empty_state_percent": {"S 3p": 52, "the rest": 48}}, "ground_state": {"method": "r²SCAN", "program": "our DFT code", "energy_above_hull_meV_per_atom": 0, "magnetic_order": "none"}, "notes_on_the_results": {"notes": ["Part of P 3p lies far down, among the s bands, which pull its lower mark down to −12.4 eV, and can pull its centre too, which comes out at −7.31 eV, so neither is given as a value.", "The rest of the states lies in shells that aren't named, such as most elements' outer s, or in no orbital, as between the atoms. At the conduction-band bottom it is so large that the named shells are a poor description. Most metals' empty p shells aren't projected on, so their neighbours' counts and shares take in part of that weight."]}, "run_times": {"this_property": ["Our DFT code, r²SCAN single point with density of states (8 atoms, 6×6×6 k-mesh, 13×13×13 k-mesh for the density of states): 11 s on 16 vCPUs (Intel Xeon)."]}}